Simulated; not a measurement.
{"formula": "InAl4Sb5", "space_group": "Imm2", "property": "point defect", "of": {"defect": "Si on Al's site", "site": ["Al", "4d", 0, 0.3975, 0.9989]}, "method": {"name": "HSE06 supercell at one k-point, with the atoms held where r²SCAN+rVV10 left them after a search in PBEsol, and corrected for its size", "program": "VASP 6.6.1, with our DFT code for the band gap and the permittivities, and pydefect 0.10.1 for the correction", "known_error": "Twenty donors' levels were 0.13 eV from measured ones on average, but the eight deeper than 0.1 eV were 0.3 off and the worst 1.2."}, "notes": ["Only the nearest neighbours are listed, so longer bonds may be left out.", "The remaining notes are on the crystal's structure and ground state.", "The gap in r²SCAN+rVV10 is typically 20 to 30% too narrow, by our tests.", "With spin–orbit coupling a gap in r²SCAN+rVV10 is usually too narrow, so it needn't be nearer the real one than the gap without."], "caution": "Some of these results are doubtful; see the notes after them.", "structure": {"cell": {"a": 4.401, "b": 22.021, "c": 6.23}, "sites": [["In", "2a", 0, 0, 0], ["Al", "4d", 0, 0.2021, 0.0005], ["Al", "4d", 0, 0.3975, 0.9989], ["Sb", "2b", 0, 0.5, 0.2244], ["Sb", "4d", 0, 0.1053, 0.2564], ["Sb", "4d", 0, 0.3, 0.2548]], "relaxed_in": "r²SCAN+rVV10", "starting_structure": "a calculated one, made by putting other elements into a structure from the Materials Project or the Crystallography Open Database and relaxing it with the learned potential PET-OMat"}, "values": {"host_band_gap_eV": 1.6, "stable_charges": [1, 0, -1], "transition_levels": [{"charges": "+1/0", "above_valence_band_eV": 1.4, "below_conduction_band_eV": 0.2}, {"charges": "0/-1", "above_valence_band_eV": 1.41, "below_conduction_band_eV": 0.19}]}, "ground_state": {"method": "r²SCAN+rVV10", "program": "our DFT code", "energy_above_hull_meV_per_atom": 3, "magnetic_order": "none"}, "notes_on_the_results": {"notes": ["Charges from +1 to −3 were calculated, in a supercell of 50 atoms whose images lie 10.8 Å apart. There, at one mean-value k-point, away from Γ, VASP relaxed 20 defect structures with PBEsol, and then, with r²SCAN+rVV10, the best at each charge that the defect held. A relaxation stops, often at its first step in the second functional, once it is predicted to gain under 4 meV more in the first or 8 meV in the second, and that gain is counted. One that runs out of steps may have up to 50 meV left. The size correction (after Kumagai and Oba) uses a static permittivity of 12.3. Of two sites it is on the one that is lowest at a charge of +1, by 0.01 eV in PBEsol. Its other charges were started only there, and on another site its levels may differ.", "VASP then ran HSE06 on five of the defect's structures and on the perfect cell, with the atoms held. Those are the states that were stable in r²SCAN or might become so, and the hybrid hasn't tested any other charge. The valence-band top is the perfect cell's highest level, moved by r²SCAN's step from its k-point to the true top, and the gap of 1.6 eV is HSE06's by our DFT code. These values leave out spin–orbit coupling, which narrows the ground state's gap by 0.18 eV.", "As the Fermi level rises through the gap, the defect's charge goes from +1 to 0, then −1. (+1/0) lies 1.40 eV above the valence-band top and 0.20 eV below the conduction-band bottom. (0/−1) lies 1.41 eV above the valence-band top and 0.19 eV below the conduction-band bottom.", "Counting from the valence-band top, the study from r²SCAN+rVV10's energies, in the same gap, has (+1/0) at 1.29 eV; (0/−1) at 1.30 eV.", "At a charge of +1, it has 4 Sb at 2.62 Å, where Al had 4 Sb at 2.67 Å. At a charge of 0, with one unpaired electron and 54% of the atoms' spin on one Si and two Sb, it has 4 Sb at 2.64 to 2.68 Å, where Al had 4 Sb at 2.67 Å. At a charge of −1, it has 3 Sb at 2.65 Å and 3 Al at 3.01 to 3.20 Å, where Al had 4 Sb at 2.67 Å (of which 1 Sb is now 4.02 Å away), and lies 1.7 Å off the site.", "The charge 0 is stable by only 0.01 eV, which is within this method's error, so it may not be stable at all."]}, "run_times": {"this_property": ["Our DFT code, r²SCAN single point, 2 runs (10 atoms): 10 s (25 k-points) and 25 s (120 k-points) on 4 vCPUs (Intel Xeon).", "Our DFT code, r²SCAN single point with band energies, 5 runs (10 atoms): from 6 s (25 k-points, bands at 7 k-points) to 62 s (25 k-points, bands at 63 k-points) on 4 vCPUs, summing to 1.8 min.", "Our DFT code, HSE06 single point with band energies (10 atoms, 64 k-points, bands at 3 k-points): 3.0 min on 16 vCPUs (AMD EPYC).", "Our DFT code, r²SCAN DFPT Γ-point phonons, permittivity and Born charges with their ground state (10 atoms, 80 k-points, 280-point k-mesh for the density and further k-points of its own for the field's response): 2.2 min on 16 vCPUs (AMD EPYC).", "pydefect, finite-size charge corrections, 25 runs: 2 to 3 s each on 4 vCPUs, summing to 64 s.", "Its runs, timed or not, include those on the perfect crystal, and the semilocal search for the defect's structures."]}}